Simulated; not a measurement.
{"formula": "BaLa3Ru", "space_group": "Amm2", "property": "Bader charges", "method": {"name": "r²SCAN, with Bader's analysis of the density", "program": "our DFT code", "known_error": "In our tests on over 100 crystals, our DFT code's and VASP's mean charges of an element differed by 0.01 e in the median, and by about 0.3 e at most, in perchlorates, where our DFT code's match a calculation with all the electrons."}, "notes": ["Sites are numbered by element in the order of the structure's list, and are given only where an element's atoms differ by 0.05 e or more.", "A Bader charge is not an oxidation state: in a salt it's usually smaller, and in an alloy it also counts how the atoms share the space.", "Our own script averages the atoms' charges, and gives any maximum of the density on a bond between two like atoms of a non-metal or metalloid to those atoms.", "Electrons between the atoms, as in an electride, count as an atom's unless the density has a maximum there.", "The remaining notes are on the crystal's structure and ground state.", "r²SCAN can give a metal moments that are too large, or that the real one lacks, and can choose the wrong order."], "caution": "The crystal's structure or ground state is in some doubt; see the notes after the results.", "values": {"mean_charges_e": {"Ba": 0.65, "La": 0.45, "Ru": -1.99}, "charges_of_unlike_sites_e": {"Ba1": 0.69, "Ba2": 0.61, "La1": 0.23, "La2": 0.63, "La3": 0.43, "La4": 0.48, "Ru1": -2.04, "Ru2": -1.94}, "mean_basin_volumes_Å3": {"Ba": 40.1, "La": 40.4, "Ru": 34.1}}, "structure": {"cell": {"a": 4.253, "b": 8.381, "c": 21.943}, "sites": [["Ba", "2a", 0, 0, 0], ["Ba", "2a", 0, 0, 0.2287], ["La", "2a", 0, 0, 0.4719], ["La", "2a", 0, 0, 0.7348], ["La", "4e", 0.5, 0.2159, 0.6048], ["La", "4e", 0.5, 0.2273, 0.8599], ["Ru", "2a", 0, 0, 0.6056], ["Ru", "2a", 0, 0, 0.8494]], "relaxed_in": "r²SCAN", "starting_structure": "a calculated one from the Alexandria database"}, "ground_state": {"method": "r²SCAN", "program": "our DFT code", "energy_above_hull_meV_per_atom": 66, "magnetic_order": "ferromagnetic", "kind_of_order_is_decided_in_this_method": false}, "notes_on_the_results": {"notes": ["The remaining notes are on the crystal's structure and ground state.", "The magnetic order is undecided, since a rougher run with opposed spins, which are slight within the atomic spheres, ended near or below parallel spins and wasn't followed up."]}, "run_times": {"this_property": ["Our DFT code, r²SCAN single point with Bader charges (10 atoms, 240 k-points, spin-polarised): 2.9 min on 16 vCPUs (AMD EPYC)."]}}